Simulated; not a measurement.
{"formula": "BaBi2F8", "space_group": "C2/m", "property": "phonon spectrum", "method": {"name": "harmonic phonons by finite displacements in r²SCAN", "program": "The DFT code for the forces and phonopy 4.13 for the interpolation, with our own scripts for the force constants and sums", "known_error": "In our tests of r²SCAN on insulators without moments, the highest optical frequency at Γ, without any longitudinal shift, was typically 1.3% from the measured one (91 crystals) and the entropy at 298 K 1.2% (62), with nine in ten within about 6 and 4%, but one soft polar mode was 30% too low."}, "notes": ["The force constants are from frozen waves at 6 distinct wavevectors, on a superlattice that is at least 8 Å across. One further wave was calculated apart, and the interpolation doesn't use it.", "The LO–TO splitting is from Born charges and ε∞ found by perturbation theory with r²SCAN.", "The optical frequencies at Γ are without the shift of the longitudinal modes.", "The sums over the modes are given whether or not the crystal survives to each temperature, and leave out anharmonicity and thermal expansion.", "An instability between the calculated wavevectors could be missed, as could a weak one to a uniform strain.", "The Debye temperature is that of a Debye spectrum with the same mean frequency, and can lie far from the usual one, which rests on the sound waves.", "The dispersion's lines are in the reciprocal axes of the conventional cell, and run from Γ up to the wave that doubles the primitive cell. A point with * is interpolated, which is least sure for the lowest branches, and can make a real mode imaginary. At ζ = 0 the longitudinal modes have their shift for that direction. On a superlattice under 10 Å across, a low mode with * can be off by half or more, as one was in our test of HfVGe. Here the interpolation may well make the lowest modes too soft.", "A negative frequency is an imaginary one.", "Wavevectors q are in the reciprocal axes of the conventional cell. After ≡ comes the shortest equivalent one.", "The vibrations are calculated without spin–orbit coupling, which can shift them with such heavy atoms.", "The remaining notes are on the crystal's structure and ground state.", "Without spin–orbit coupling, the gap in r²SCAN of a compound of Pb, Bi or Po can be far wider than the real one, as it is in PbTe and Bi₂Te₃.", "With spin–orbit coupling a gap in r²SCAN is usually too narrow, so it needn't be nearer the real one than the gap without."], "caution": "Some of these results are doubtful; see the notes after them.", "values": {"has_imaginary_modes": false, "highest_frequency_cm-1": 456, "optical_frequencies_at_gamma_cm-1": [54, 58, 81, 92, 101, 107, 113, 125, 133, 144, 150, 158, 158, 175, 177, 184, 196, 216, 230, 234, 252, 255, 273, 280, 289, 289, 313, 322, 372, 420], "highest_longitudinal_frequency_at_gamma_cm-1": 431, "frequencies_at_zone_boundary_cm-1": {"q = (1, 0, 1/2) ≡ (0, 1, 1/2)": [18, 49, 74, 76, 77, 79, 97, 102, 107, 119, 126, 127, 153, 160, 176, 180, 184, 192, 200, 224, 226, 235, 251, 252, 261, 268, 292, 300, 324, 332, 345, 441, 454], "q = (1, 0, 0) ≡ (0, 1, 0)": [30, 37, 42, 50, 52, 74, 79, 92, 113, 124, 125, 133, 140, 161, 171, 176, 181, 187, 190, 201, 215, 237, 244, 252, 259, 282, 294, 308, 311, 332, 364, 392, 420], "q = (1/2, 1/2, 0)": [38, 47, 55, 56, 71, 74, 87, 92, 104, 117, 129, 136, 137, 164, 168, 190, 190, 204, 212, 220, 224, 240, 246, 264, 276, 276, 287, 292, 310, 313, 359, 393, 414], "q = (1/2, 1/2, 1/2)": [44, 56, 66, 70, 78, 81, 97, 109, 113, 128, 132, 134, 139, 162, 178, 192, 200, 202, 222, 228, 236, 246, 246, 256, 280, 288, 291, 300, 302, 319, 322, 445, 447], "q = (0, 0, 1/2)": [47, 55, 65, 68, 72, 88, 108, 110, 121, 122, 130, 137, 137, 147, 148, 152, 187, 200, 204, 212, 217, 242, 246, 254, 264, 290, 290, 294, 317, 328, 351, 440, 455]}, "dispersion_cm-1": {"(ζ, 0, 0)": {"ζ = 0": [0, 0, 0, 54, 58, 81, 101, 107, 113, 116, 125, 144, 150, 158, 158, 175, 177, 180, 196, 216, 223, 234, 251, 255, 273, 280, 289, 289, 313, 322, 372, 398, 420], "ζ = 1/2*": [30, 39, 49, 56, 73, 73, 81, 100, 109, 119, 122, 131, 159, 163, 172, 180, 190, 194, 220, 221, 232, 245, 249, 256, 266, 283, 289, 300, 308, 311, 359, 398, 402], "ζ = 1": [30, 37, 42, 50, 52, 74, 79, 92, 113, 124, 125, 133, 140, 161, 171, 176, 181, 187, 190, 201, 215, 237, 244, 252, 259, 282, 294, 308, 311, 332, 364, 392, 420]}, "(0, ζ, 0)": {"ζ = 0": [0, 0, 0, 54, 58, 81, 92, 101, 107, 125, 127, 133, 144, 158, 158, 171, 177, 184, 196, 216, 230, 231, 252, 255, 273, 279, 289, 289, 313, 322, 372, 390, 423], "ζ = 1/2*": [-18, 23, 51, 61, 63, 77, 81, 88, 89, 117, 136, 137, 147, 158, 166, 166, 175, 194, 195, 214, 216, 230, 241, 250, 273, 281, 290, 297, 312, 331, 369, 388, 427], "ζ = 1": [30, 37, 42, 50, 52, 74, 79, 92, 113, 124, 125, 133, 140, 161, 171, 176, 181, 187, 190, 201, 215, 237, 244, 252, 259, 282, 294, 308, 311, 332, 364, 392, 420]}, "(0, 0, ζ)": {"ζ = 0": [0, 0, 0, 58, 61, 81, 92, 105, 107, 113, 125, 137, 144, 150, 158, 159, 175, 177, 196, 216, 221, 234, 246, 255, 273, 273, 280, 289, 313, 322, 372, 420, 429], "ζ = 1/4*": [21, 33, 71, 73, 82, 89, 95, 104, 114, 126, 127, 131, 143, 149, 153, 162, 175, 194, 194, 213, 217, 240, 246, 260, 268, 281, 283, 292, 316, 320, 362, 434, 435], "ζ = 1/2": [47, 55, 65, 68, 72, 88, 108, 110, 121, 122, 130, 137, 137, 147, 148, 152, 187, 200, 204, 212, 217, 242, 246, 254, 264, 290, 290, 294, 317, 328, 351, 440, 455]}}, "density_of_states": {"bin_width_cm-1": 25, "percent_of_modes": [0, 4, 10, 8, 8, 9, 7, 8, 8, 9, 6, 7, 6, 3, 2, 1, 2, 3, 0]}, "mean_frequency_cm-1": 196, "mean_frequency_by_element_cm-1": {"Ba": 88, "Bi": 110, "F": 231}, "debye_temperature_of_the_mean_frequency_K": 375, "widest_gap_cm-1": 14, "branch_groups": [{"branches": 31, "range_cm-1": [0, 372], "kinetic_energy_percent": {"F": 71, "Bi": 19}}, {"branches": 2, "range_cm-1": [386, 456], "kinetic_energy_percent": {"F": 97}}], "zero_point_energy_meV_per_atom": 36.4, "vibrational_free_energy_meV_per_atom": {"50 K": 36, "100 K": 32, "200 K": 14, "298 K": -14, "600 K": -143, "1000 K": -372}, "vibrational_entropy_J_per_K_mol_atoms": {"50 K": 3.9, "100 K": 10.9, "200 K": 23.2, "298 K": 31.9, "600 K": 48.5, "1000 K": 61.0}, "isochoric_heat_capacity_J_per_K_mol_atoms": {"50 K": 6.6, "100 K": 14.0, "200 K": 20.7, "298 K": 22.8, "600 K": 24.4, "1000 K": 24.7}, "isochoric_specific_heat_at_298_K_J_per_g_K": 0.355, "mean_on_site_force_constant_N_per_m": {"Ba": 80, "Bi": 202, "F": 70}, "rms_displacement_along_one_axis_at_298_K_Å": null, "rms_displacement_along_one_axis_at_0_K_Å": null, "rms_displacement_by_axis_at_298_K_Å": null}, "structure": {"cell": {"a": 7.189, "b": 10.806, "c": 4.374, "beta": 100.86}, "sites": [["Ba", "2a", 0, 0, 0], ["Bi", "4h", 0, 0.3235, 0.5], ["F", "4g", 0, 0.2511, 0], ["F", "4i", 0.3826, 0, 0.2082], ["F", "8j", 0.1857, 0.1365, 0.5649]], "relaxed_in": "r²SCAN", "starting_structure": "a calculated one, made by putting other elements into a structure from the Materials Project or the Crystallography Open Database and relaxing it with the learned potential PET-OMat"}, "ground_state": {"method": "r²SCAN", "program": "dft", "energy_above_hull_meV_per_atom": 4, "magnetic_order": "none"}, "notes_on_the_results": {"notes": ["No mode is imaginary at the wavevectors that were calculated. Between them the interpolation dips to 20i cm⁻¹ in a few modes, which is probably its own error. Calculated directly at q = (0, 2/5, 0), where it gave 20i, the lowest mode is 4 cm⁻¹. At its other dips, calculated directly, the lowest mode is 23 cm⁻¹ at q = (1/4, 0, 1/8).", "The zone's boundary is listed only where a wave doubles the cell. The softest mode there has 91% of its kinetic energy on F. F moves furthest.", "The displacements are unsettled and may be far off, and the sums at 50 to 200 K are less sure than the rest, since they rest on the longest waves, which the interpolation makes too soft."]}, "run_times": {"this_property": ["r²SCAN single point, 25 runs (11 atoms): from 8 s (72 k-points) to 22 s (96 k-points) on 4 vCPUs (AMD EPYC), summing to 7.1 min.", "r²SCAN single point, 86 runs: from 9 s (22 atoms, 48 k-points) to 68 s (88 atoms, 9 k-points) on 16 vCPUs (AMD EPYC), summing to 29 min.", "r²SCAN DFPT permittivity and Born charges with their ground state (11 atoms, 72 k-points, further k-points of its own for the field's response): 15 s on 16 vCPUs (AMD EPYC).", "phonopy, phonon spectrum and thermal properties from given force constants (11 atoms): 3 s on 4 vCPUs (AMD EPYC).", "phonopy, phonon density of states from given force constants (11 atoms): 3 s on 4 vCPUs (AMD EPYC).", "phonopy, phonon dispersion from given force constants (11 atoms): 2 s on 4 vCPUs (AMD EPYC).", "Together these used 8.2 vCPU-hours."]}}